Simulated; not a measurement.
{"formula": "BaNiF6", "space_group": "R-3m", "property": "effective masses", "method": {"name": "r²SCAN+U without spin–orbit coupling or phonons, as the bare bands' conductivity masses, averaged over each edge's carriers at 300 K", "program": "The DFT code and BoltzTraP2 26.3.1"}, "notes": ["A carrier's mass is the harmonic mean over directions.", "The distance to the next band is the least at one k-point, among the states within 0.1 eV of the edge.", "The remaining notes are on the crystal's structure and ground state.", "In a compound of low-spin Fe, Co or Ni without moments, the gap in r²SCAN+U can be too wide as well as too narrow."], "caution": "Some of these results are doubtful; see the notes after them.", "values": {"electron_mass_mₑ": 3.7, "electron_masses_by_direction_mₑ": {"in the ab plane": 4.0, "along c": 3.3}, "electron_density_of_states_mass_mₑ": 12, "effective_density_of_conduction_states_at_300_K_per_cm3": 9.9e+20, "conduction_bottom_at": "Γ", "distance_to_the_next_conduction_band_eV": 0.0, "hole_mass_mₑ": 3.8, "hole_masses_by_direction_mₑ": {"in the ab plane": 2.9, "along c": 11}, "hole_density_of_states_mass_mₑ": 4.2, "effective_density_of_valence_states_at_300_K_per_cm3": 2.2e+20, "valence_top_at": "Γ", "distance_to_the_next_valence_band_eV": 0.26}, "structure": {"cell": {"a": 7.32, "c": 6.965}, "sites": [["Ba", "3a", 0, 0, 0], ["Ni", "3b", 0, 0, 0.5], ["F", "18h", 0.1126, 0.8874, 0.6517]], "relaxed_in": "r²SCAN+U (U = 2.4 eV on Ni)", "starting_structure": "a calculated one from the Materials Project"}, "ground_state": {"method": "r²SCAN+U", "program": "dft", "energy_above_hull_meV_per_atom": 0, "magnetic_order": "none"}, "notes_on_the_results": {"notes": ["Two bands meet at the conduction bottom.", "The gap of these bands, 2.40 eV, is well under HSE06's with spin–orbit coupling, 4.06, but HSE06 can overstate the gaps of such compounds, so either may be the nearer.", "The remaining notes are on the crystal's structure and ground state.", "Learned potentials relaxed some other structures of this formula and put them higher, and DFT didn't calculate them, so one may still be lower."], "on_the_method": {"known_error": "We have no test on bands as narrow as its electrons' and holes', whose masses depend strongly on the functional and the U, and whose real carriers often hop as small polarons."}}, "run_times": {"this_property": ["r²SCAN+U single point with band energies (8 atoms, 325 k-points, bands at 72 k-points): 13 s on 4 vCPUs (Intel Xeon).", "r²SCAN+U single point with band energies, 4 runs (8 atoms, 325 k-points): from 4 s (bands at 257 k-points) to 6 s (bands at 320 k-points) on 16 vCPUs (AMD EPYC), summing to 20 s.", "BoltzTraP2, band interpolation and Boltzmann transport (8 atoms, 5 bands, 582 irreducible k-points): 8 s on 4 vCPUs (Intel Xeon).", "Together these used 6.7 vCPU-minutes."]}}